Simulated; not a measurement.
{"material": "amorphous La₂Hf₂O₇", "defect": "Ti in place of Hf", "method": "These results are calculated by density functional theory, in the hybrid HSE06 unless a key names another functional. The film is modelled by 6 periodic cells, with no surface, which were chosen from 8 for a low energy and a wide gap. First the learned potential PET-MAD-S 1.6 quenched them from the melt at about 80 K/ps, with springs to keep hot anions from pairing. r²SCAN then aged each by keeping whichever of over 100 local disturbances lowered it, and r²SCAN+rVV10 relaxed it to zero stress. Plain r²SCAN then relaxed its atoms once more. Each site is a random Hf atom of a cell. The film only relaxes about the defect, and isn't melted or annealed with it, so an impurity that was there during growth may be bonded otherwise. Our plane-wave PAW DFT code relaxed each charge at fixed volume and spin, first in r²SCAN (500 eV) from distorted starts and from the neighbouring charges' structures, and then in HSE06 (450 eV) from the best of those, at Γ. Spin–orbit coupling and zero-point motion are left out. Charged cells have Kumagai and Oba's correction, and vertical levels that of Gake et al., both in our own code, with the film's dielectric constants from perturbation theory in r²SCAN, at Γ in one to three of its cells.", "known_error": "In our tests, mostly on vacancies, H and main-group guests in oxides and nitrides, a site's thermodynamic level in HSE06 moved by 0.05 eV in VASP at the same structures (root mean square), by 0.2 in a cell four times as large, and by 0.2 with 60% more starts, which moved a mean of six sites by 0.1. Most hardly moved, and a few by 1 eV or more. Those starts moved HSE06's vertical levels by 0.4 eV, and formation energies in both HSE06 and r²SCAN by 0.2, apart from two sites in Si₃N₄. Where we compared them, HSE06's gaps of such cells lay from about 1.5 eV under measured ones (SiO₂ and AlN) to about 1 over (Nb₂O₅), so whether a level near an edge is in a real film's gap isn't settled.", "check_against_measurements": "In HSE06, eleven vertical levels in amorphous oxides were 0.9 eV from measured absorption, photoemission and detrapping energies (root mean square), which misses our bar of 0.6, though an absorption also has the attraction that these leave out. The error in a change was 1.2 eV, against 2.1 for predicting none. HSE06's thermodynamic levels in two silicate glasses failed against redox potentials in melts: under 80% of pairs were in order, and changes were worse than predicting none. A melt compensates each charge and these cells don't, and the errors follow the defect's charge, by about 1 eV for each unit.", "definitions": "A level is the Fermi level at which two relaxed charges are equal in energy, whatever barrier lies between them. A vertical level keeps the atoms of its first charge, and has no attraction between electron and hole. Each method's edges are its own highest filled and lowest empty levels of the same cell with nothing added. They can be tail states, and they and the film's own traps can lie on the miscoordinated atoms that a fast quench leaves. U is the level at which a charge gains an electron less that at which it loses one. It is given only at sites where every carrier is on or beside the defect, and the spin on the Ti changes in both steps with no bond between anions made or broken, so its mean needn't be the difference of the mean levels. A carrier counts as spread if under about half of it lies in a sphere of 15 atoms' volume. So small a cell can't hold a shallow, hydrogen-like state. A state with no unpaired electron is spin-restricted. Each method has its own state of each charge, which is the lowest that it found, except that one with a spread carrier has to be 0.7 eV lower to count, and one with a carrier trapped elsewhere 0.5 eV. Charges that weren't tried can be lower, as the film itself can trap further carriers. A bond is any contact within 0.45 Å of the covalent radii's sum that no third atom bridges at over 80°. Formation energies have the Fermi level at the method's own valence edge, and exchange atoms with ω-Ti and hcp Hf. They leave out what the glass itself gained, where undoing the defect shows a gain. If the Ti held all the change, its formal valence would be the charge plus 4. An atom's spin or share is that in its Voronoi cell.", "charges_tried": ["+1", "0", "−1", "−2"], "site": "3 of 6", "place_angstrom": [3.09, 10.81, 6.84], "bonds_of_the_Hf_that_was_there_in_r2scan": "O at 1.90, O at 2.05, O at 2.06, O at 2.08, O at 2.10 Å", "the_host_cells_atoms_by_number_of_bonds_in_r2scan": {"Hf": {"5": 3, "6": 16, "7": 1}, "La": {"5": 1, "6": 3, "7": 7, "8": 8, "9": 1}, "O": {"3": 20, "4": 47, "5": 3}}, "structure_before_relaxing_made_from_the_r2scan_host": {"lattice_angstrom": [[11.878, 0.213, 0.035], [0.215, 11.761, 0.107], [0.031, 0.102, 11.601]], "positions_angstrom": {"Hf1": [8.32, 0.22, 1.72], "Hf2": [8.9, 5.42, 9.93], "Hf3": [9.6, 3.2, 1.26], "Hf4": [8.86, 8.99, 3.37], "Hf5": [11.25, 7.83, 5.2], "Hf6": [8.63, 0.11, 5.78], "Hf7": [8.34, 3.37, 7.38], "Hf8": [8.2, 1.29, 10.08], "Hf9": [3.01, 11.13, 1.53], "Hf10": [10.87, 5.51, 7.36], "Hf11": [6.69, 7.65, 9.82], "Hf12": [4.72, 1.98, 1.8], "Hf13": [6.96, 2.97, 3.93], "Hf14": [0.87, 2.73, 1.65], "Hf15": [2.46, 3.64, 7.59], "Hf16": [12.36, 8.85, 8.2], "Hf17": [5.81, 8.55, 2.03], "Hf18": [3.46, 4.99, 1.31], "Hf19": [4.3, 4.86, 4.51], "La20": [11.92, 11.23, 11.11], "La21": [5.7, 1.19, 7.35], "La22": [5.98, 11.13, 4.28], "La23": [7.05, 5.65, 1.49], "La24": [11.6, 6.52, 1.8], "La25": [3.09, 8.28, 11.35], "La26": [5.18, 4.05, 9.68], "La27": [0.02, 12.08, 7.2], "La28": [9.1, 9.24, 11.42], "La29": [11.3, 2.83, 9.51], "La30": [7.27, 6.34, 5.54], "La31": [2.79, 1.07, 9.82], "La32": [2.66, 8.25, 4.17], "La33": [1.42, 5.57, 10.1], "La34": [-1.32, 3.19, 4.52], "La35": [8.71, 8.99, 7.62], "La36": [4.11, 7.35, 7.68], "La37": [5.72, 10.82, 10.55], "La38": [2.62, 1.7, 4.64], "La39": [11.44, -0.19, 3.33], "O40": [7.03, 1.4, 5.2], "O41": [1.76, 3.27, 9.64], "O42": [10.84, 7.6, 7.4], "O43": [2.39, 10.52, -0.37], "O44": [8.33, 1.93, 0.34], "O45": [7.36, 10.03, 2.22], "O46": [9.73, 1.57, 2.54], "O47": [10.02, 0.65, 9.77], "O48": [0.94, 5.0, 7.61], "O49": [10.21, 10.87, 1.39], "O50": [0.65, 0.71, 9.46], "O51": [1.02, 7.27, 0.22], "O52": [3.57, 5.73, 11.05], "O53": [6.6, 7.38, 7.77], "O54": [8.24, 3.83, 5.38], "O55": [6.61, 1.35, 2.47], "O56": [8.28, 1.33, 7.6], "O57": [9.63, 7.95, 1.83], "O58": [4.84, 8.41, 9.79], "O59": [9.13, 5.0, 0.32], "O60": [3.68, 9.11, 6.22], "O61": [1.93, 9.9, 2.62], "O62": [4.82, 9.22, 3.61], "O63": [3.64, 5.18, 8.39], "O64": [3.09, 3.83, 5.69], "O65": [1.45, 10.37, 8.0], "O66": [6.83, 5.65, 10.36], "O67": [10.8, 9.4, 4.0], "O68": [7.43, 9.58, 9.54], "O69": [8.7, 3.3, 9.53], "O70": [5.19, 3.88, 1.0], "O71": [4.59, 9.8, 0.91], "O72": [10.36, 1.11, 5.24], "O73": [10.9, 5.29, 9.55], "O74": [10.77, 5.75, 5.37], "O75": [11.31, 2.68, 0.22], "O76": [8.23, 3.85, 2.61], "O77": [10.13, 10.65, 6.89], "O78": [1.21, 0.68, 1.27], "O79": [7.32, 10.61, 6.35], "O80": [3.87, 0.41, 2.86], "O81": [4.89, 2.86, 3.86], "O82": [4.78, 6.4, 5.62], "O83": [0.61, 7.05, 3.71], "O84": [8.97, 8.03, 5.23], "O85": [11.13, 9.45, 9.7], "O86": [3.12, 5.68, 3.22], "O87": [3.99, 2.48, 8.36], "O88": [1.44, 4.62, 0.89], "O89": [6.41, 3.6, 7.66], "O90": [7.94, 11.42, 11.49], "O91": [1.64, 11.42, 5.45], "O92": [8.78, 5.41, 7.77], "O93": [8.81, 7.41, 9.81], "O94": [6.26, 4.95, 3.9], "O95": [1.96, 7.69, 9.03], "O96": [2.93, 2.95, 2.04], "O97": [4.73, 6.87, 1.54], "O98": [4.23, 11.32, 8.5], "O99": [11.12, 4.16, 2.37], "O100": [0.59, 2.06, 3.55], "O101": [10.52, 3.43, 7.15], "O102": [0.98, 8.34, 6.09], "O103": [6.22, 1.19, 9.64], "O104": [4.39, 12.73, 11.95], "O105": [6.98, 8.09, 11.87], "O106": [1.58, 1.91, 6.97], "O107": [7.24, 7.52, 3.21], "O108": [8.74, 11.14, 3.92], "O109": [4.19, 0.26, 5.72], "Ti110": [3.09, 10.81, 6.84]}}, "gap_in_hse06_ev": 5.34, "gap_in_r2scan_ev": 4.25, "levels": [{"charges": "+1/0", "above_valence_edge_in_hse06_ev": 0.65, "below_conduction_edge_in_hse06_ev": 4.7, "above_valence_edge_in_r2scan_ev": -0.02, "notes_on_hse06": ["Here the spin changes on the atoms beside the Ti, and hardly on the Ti itself."]}, {"charges": "0/−1", "above_valence_edge_in_hse06_ev": 4.31, "below_conduction_edge_in_hse06_ev": 1.03, "above_valence_edge_in_r2scan_ev": 3.75}, {"charges": "−1/−2", "above_valence_edge_in_hse06_ev": 5.05, "below_conduction_edge_in_hse06_ev": 0.29, "above_valence_edge_in_r2scan_ev": 4.19}], "vertical_levels": [{"from_charge": "+1", "to_charge": "0", "above_valence_edge_in_hse06_ev": 2.43, "below_conduction_edge_in_hse06_ev": 2.91}, {"from_charge": "−1", "to_charge": "0", "above_valence_edge_in_hse06_ev": 2.64, "below_conduction_edge_in_hse06_ev": 2.7}, {"from_charge": "−2", "to_charge": "−1", "above_valence_edge_in_hse06_ev": 4.02, "below_conduction_edge_in_hse06_ev": 1.32}], "u_by_charge_in_hse06_ev": {"−1": 0.74}, "states_in_hse06": [{"charge": "+1", "unpaired_electrons": 1, "carriers": "on or beside the defect", "lowest_of_the_charges_tried_at_fermi_levels": "below 0.65 eV", "formation_energy_in_r2scan_ev": 0.72, "correction_included_in_hse06_ev": -0.06, "bonds_of_the_added_Ti": "O at 1.74, O at 1.86, O at 1.89, O at 1.95, O at 2.08 Å", "atoms_with_most_spin": [{"atom": "O91", "spin": 0.74, "from_the_added_atom_angstrom": 2.1, "bonds": "Ti at 2.08, La at 2.65, La at 2.72, La at 3.06, La at 3.10 Å"}, {"atom": "O65", "spin": 0.25, "from_the_added_atom_angstrom": 1.9, "bonds": "Ti at 1.95, Hf at 2.06, La at 2.35 Å"}], "other_minima": [{"uncorrected_energy_over_this_in_hse06_ev": -0.23, "unpaired_electrons": 1, "carriers": "some trapped elsewhere in the film"}, {"uncorrected_energy_over_this_in_hse06_ev": 0.77, "unpaired_electrons": 1}], "unpaired_electrons_tried_in_either_method": [1], "starts": {"HSE06": 4, "r²SCAN": 10}, "largest_force_ev_per_angstrom": 0.038, "relaxed_positions_of_atoms_that_moved_over_0.15_angstrom": {"La32": [2.55, 8.51, 4.22], "La39": [11.23, -0.22, 3.32], "O60": [3.79, 9.26, 6.32], "O61": [1.81, 10.16, 2.69], "O65": [1.55, 10.4, 7.69], "O78": [1.4, 0.83, 0.91], "O85": [11.28, 9.58, 9.62], "O91": [1.76, 11.14, 5.58], "O100": [0.63, 1.89, 3.46], "O106": [1.4, 2.03, 6.74], "Ti110": [3.3, 10.81, 6.93]}}, {"charge": "0", "unpaired_electrons": 0, "lowest_of_the_charges_tried_at_fermi_levels": "above 0.65 eV and below 4.31 eV", "formation_energy_in_r2scan_ev": 0.71, "bonds_of_the_added_Ti": "O at 1.75, O at 1.93, O at 1.94, O at 1.96, O at 1.97 Å", "unpaired_electrons_tried_in_either_method": [0], "starts": {"HSE06": 1, "r²SCAN": 9}, "largest_force_ev_per_angstrom": 0.016, "relaxed_positions_of_atoms_that_moved_over_0.15_angstrom": {"La27": [0.17, 11.96, 7.15], "La32": [2.6, 8.46, 4.22], "La34": [-1.15, 3.13, 4.63], "La39": [11.29, -0.2, 3.26], "O61": [1.86, 10.08, 2.67], "O65": [1.66, 10.29, 7.96], "O78": [1.3, 0.76, 1.01], "O91": [1.89, 11.39, 5.63], "O100": [0.63, 1.93, 3.47], "O106": [1.3, 2.15, 6.75]}}, {"charge": "−1", "unpaired_electrons": 1, "carriers": "on or beside the defect", "lowest_of_the_charges_tried_at_fermi_levels": "above 4.31 eV and below 5.05 eV", "formation_energy_in_r2scan_ev": 4.46, "correction_included_in_hse06_ev": 0.19, "bonds_of_the_added_Ti": "O at 1.85, O at 1.88, O at 1.94, O at 1.97 Å", "atoms_with_most_spin": [{"atom": "Ti110", "spin": 0.81}], "other_minima": [{"uncorrected_energy_over_this_in_hse06_ev": 0.23, "unpaired_electrons": 1}], "unpaired_electrons_tried_in_either_method": [1], "starts": {"HSE06": 2, "r²SCAN": 11}, "largest_force_ev_per_angstrom": 0.041, "relaxed_positions_of_atoms_that_moved_over_0.15_angstrom": {"Hf9": [3.04, 11.19, 1.39], "La24": [11.73, 6.57, 1.93], "La27": [0.27, 11.84, 7.01], "La32": [2.36, 8.97, 4.33], "La34": [-1.16, 3.15, 4.58], "La38": [2.6, 1.53, 4.67], "O50": [0.66, 0.65, 9.27], "O61": [1.69, 10.18, 2.39], "O65": [1.72, 10.25, 8.01], "O78": [1.44, 0.89, 0.77], "O82": [4.91, 6.25, 5.72], "O83": [0.7, 7.21, 3.8], "O86": [3.15, 5.53, 3.19], "O91": [1.46, 11.24, 5.06], "O98": [4.4, 11.36, 8.69], "O100": [0.65, 1.96, 3.38], "O102": [0.83, 8.53, 6.16], "O106": [1.32, 2.05, 6.7], "O109": [4.16, 0.12, 5.86], "Ti110": [3.44, 10.69, 7.23]}}, {"charge": "−2", "unpaired_electrons": 0, "carriers": "on or beside the defect", "lowest_of_the_charges_tried_at_fermi_levels": "above 5.05 eV", "formation_energy_in_r2scan_ev": 8.65, "correction_included_in_hse06_ev": 0.5, "bonds_of_the_added_Ti": "O at 1.87, O at 1.91, O at 1.95, O at 2.00 Å", "other_minima": [{"uncorrected_energy_over_this_in_hse06_ev": -0.26, "unpaired_electrons": 2, "carriers": "some trapped elsewhere in the film"}], "unpaired_electrons_tried_in_either_method": [0, 2], "starts": {"HSE06": 2, "r²SCAN": 16}, "largest_force_ev_per_angstrom": 0.019, "relaxed_positions_of_atoms_that_moved_over_0.15_angstrom": {"Hf9": [3.05, 11.21, 1.37], "Hf15": [2.33, 3.66, 7.48], "La24": [11.72, 6.55, 1.93], "La26": [5.1, 4.15, 9.54], "La27": [0.39, 11.85, 6.98], "La32": [2.36, 8.97, 4.31], "La34": [-0.88, 3.11, 4.76], "La38": [2.65, 1.42, 4.75], "O41": [1.63, 3.25, 9.49], "O43": [2.47, 10.5, -0.51], "O47": [10.0, 0.7, 9.91], "O50": [0.64, 0.67, 9.22], "O61": [1.7, 10.15, 2.31], "O63": [3.54, 5.17, 8.27], "O64": [3.25, 3.63, 5.7], "O65": [1.75, 10.2, 8.05], "O78": [1.43, 0.89, 0.73], "O82": [4.9, 6.26, 5.72], "O83": [0.69, 7.17, 3.79], "O86": [3.15, 5.48, 3.2], "O91": [1.43, 11.16, 4.96], "O96": [3.0, 2.95, 1.83], "O98": [4.41, 11.41, 8.69], "O100": [0.74, 1.91, 3.37], "O102": [0.84, 8.49, 6.17], "O106": [1.05, 2.34, 6.43], "O109": [4.3, 0.05, 5.84], "Ti110": [3.44, 10.74, 7.24]}}]}